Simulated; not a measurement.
{"formula": "Cd3SiO5", "space_group": "P4/nmm", "property": "Bader charges", "method": {"name": "r²SCAN, with Bader's analysis of the density", "program": "our DFT code", "known_error": "In our tests on over 100 crystals, our DFT code's and VASP's mean charges of an element differed by 0.01 e in the median, and by about 0.3 e at most, in perchlorates, where our DFT code's match a calculation with all the electrons."}, "notes": ["Sites are numbered by element in the order of the structure's list, and are given only where an element's atoms differ by 0.05 e or more.", "A Bader charge is not an oxidation state: in a salt it's usually smaller, and in an alloy it also counts how the atoms share the space.", "Our own script averages the atoms' charges, and gives any maximum of the density on a bond between two like atoms of a non-metal or metalloid to those atoms.", "The remaining notes are on the crystal's structure and ground state.", "The gap of an oxide of Zn, Cd, In or tetravalent Sn in r²SCAN is often half the real one."], "structure": {"origin_choice": 2, "cell": {"a": 6.827, "c": 4.997}, "sites": [["Cd", "2c", 0.25, 0.25, 0.4647], ["Cd", "4d", 0, 0, 0], ["Si", "2b", 0.75, 0.25, 0.5], ["O", "2c", 0.25, 0.25, 0.8938], ["O", "8i", 0.25, 0.5607, 0.3008]], "relaxed_in": "r²SCAN", "starting_structure": "a calculated one from the Materials Project"}, "values": {"mean_charges_e": {"Cd": 1.32, "Si": 3.3, "O": -1.45}, "charges_of_unlike_sites_e": {"O1": -1.25, "O2": -1.5}, "mean_basin_volumes_Å3": {"Cd": 15.0, "Si": 2.8, "O": 13.8}}, "ground_state": {"method": "r²SCAN", "program": "our DFT code", "energy_above_hull_meV_per_atom": 1, "magnetic_order": "none"}, "run_times": {"this_property": ["Our DFT code, r²SCAN single point with Bader charges (18 atoms, 160 k-points): 23 s on 4 vCPUs (AMD EPYC)."]}}